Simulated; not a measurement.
{"formula": "Ni2Te3O8", "space_group": "C2/c", "property": "phonon spectrum", "method": {"name": "harmonic phonons by finite displacements in r²SCAN+U", "program": "The DFT code for the forces and phonopy 4.13 for the interpolation, with our own scripts for the force constants and sums", "known_error": "In our tests of r²SCAN on magnetic insulators, mostly with a U, the highest optical frequency at Γ, without any longitudinal shift, was typically 1% from the measured one and at worst 35% (17 crystals), and the entropy, which lacks the spins' part, up to 22% too low (4)."}, "notes": ["The force constants are from frozen waves at 6 distinct wavevectors, on a superlattice that is at least 10 Å across.", "The LO–TO splitting is from Born charges and ε∞ found by perturbation theory with PBEsol+U, on the crystal as relaxed in PBEsol+U, with a U of 6.2 eV on Ni, so the longitudinal modes and the highest frequency are less sure than the rest.", "The optical frequencies at Γ are without the shift of the longitudinal modes.", "The sums over the modes are given whether or not the crystal survives to each temperature, and leave out anharmonicity, thermal expansion and the spins' part.", "An instability between the calculated wavevectors could be missed, as could a weak one to a uniform strain.", "The Debye temperature is that of a Debye spectrum with the same mean frequency, and can lie far from the usual one, which rests on the sound waves.", "The dispersion's lines are in the reciprocal axes of the conventional cell, and run from Γ up to the wave that doubles the primitive cell. A point with * is interpolated, which is least sure for the lowest branches, and can make a real mode imaginary. At ζ = 0 the longitudinal modes have their shift for that direction.", "Wavevectors q are in the reciprocal axes of the conventional cell.", "The values leave out spin–orbit coupling.", "The remaining notes are on the crystal's structure and ground state.", "In our tests on oxides of divalent Mn or Ni, the gap in r²SCAN with a U was mostly too narrow, by up to 1.8 eV.", "r²SCAN+U can choose the wrong magnetic order, or give one to a crystal that really has none."], "structure": {"cell": {"a": 12.466, "b": 5.219, "c": 11.499, "beta": 98.56}, "sites": [["Ni", "8f", 0.2351, 0.1796, 0.3559], ["Te", "4e", 0, 0.8221, 0.25], ["Te", "8f", 0.1353, 0.1835, 0.0572], ["O", "8f", 0.0815, 0.0515, 0.3539], ["O", "8f", 0.113, 0.1468, 0.6322], ["O", "8f", 0.2014, 0.3447, 0.1966], ["O", "8f", 0.2343, 0.4911, 0.974]], "relaxed_in": "r²SCAN+U (U = 2.4 eV on Ni)", "starting_structure": "a calculated one from the Materials Project"}, "values": {"has_imaginary_modes": false, "highest_frequency_cm-1": 762, "optical_frequencies_at_gamma_cm-1": [67, 68, 74, 86, 92, 113, 116, 122, 125, 129, 130, 131, 146, 151, 157, 162, 165, 173, 185, 193, 195, 195, 199, 204, 216, 222, 225, 235, 244, 252, 256, 261, 262, 282, 283, 285, 306, 308, 316, 321, 334, 336, 348, 368, 373, 375, 376, 392, 410, 416, 421, 477, 481, 484, 494, 502, 506, 527, 532, 538, 559, 580, 609, 613, 617, 625, 657, 670, 684, 713, 715, 732, 733, 733, 755], "highest_longitudinal_frequency_at_gamma_cm-1": 762, "frequencies_at_zone_boundary_cm-1": {"q = (1, 0, 0)": [33, 66, 71, 76, 80, 89, 91, 92, 97, 100, 120, 124, 126, 134, 137, 144, 158, 160, 163, 166, 182, 188, 193, 199, 199, 205, 207, 214, 217, 227, 232, 235, 250, 250, 261, 263, 269, 273, 276, 297, 304, 307, 329, 330, 339, 340, 375, 376, 382, 386, 391, 416, 422, 436, 469, 480, 488, 502, 512, 521, 536, 536, 544, 570, 594, 609, 615, 628, 639, 660, 670, 711, 718, 718, 723, 735, 740, 741], "q = (0, 0, 1/2)": [35, 35, 42, 42, 62, 62, 96, 96, 113, 113, 122, 122, 128, 128, 143, 143, 157, 157, 166, 166, 172, 172, 189, 189, 207, 207, 215, 215, 227, 227, 248, 248, 256, 256, 269, 269, 280, 280, 304, 304, 313, 313, 331, 331, 342, 342, 374, 374, 382, 382, 413, 413, 420, 420, 478, 478, 496, 496, 508, 508, 532, 532, 554, 554, 597, 597, 611, 611, 645, 645, 686, 686, 727, 727, 733, 733, 757, 757], "q = (1/2, 1/2, 0)": [51, 62, 69, 81, 90, 100, 104, 104, 110, 110, 114, 115, 128, 139, 142, 146, 153, 160, 165, 169, 172, 179, 184, 191, 197, 203, 203, 204, 223, 227, 240, 242, 245, 254, 261, 262, 278, 279, 287, 309, 310, 318, 330, 338, 339, 351, 369, 376, 389, 389, 401, 402, 409, 418, 484, 487, 490, 491, 513, 518, 534, 537, 558, 560, 595, 602, 612, 616, 652, 652, 673, 691, 711, 717, 717, 735, 739, 744], "q = (1, 0, 1/2)": [57, 57, 71, 71, 79, 79, 89, 89, 109, 109, 119, 119, 124, 124, 148, 148, 155, 155, 167, 167, 178, 178, 196, 196, 208, 208, 216, 216, 220, 220, 229, 229, 260, 260, 265, 265, 269, 269, 273, 273, 305, 305, 330, 330, 343, 343, 369, 369, 379, 379, 417, 417, 424, 424, 471, 471, 501, 501, 524, 524, 527, 527, 542, 542, 612, 612, 629, 629, 648, 648, 684, 684, 713, 713, 735, 735, 742, 742], "q = (1/2, 1/2, 1/2)": [60, 67, 67, 83, 87, 87, 101, 107, 110, 113, 117, 122, 131, 131, 132, 144, 156, 161, 167, 170, 175, 181, 187, 189, 192, 195, 204, 212, 220, 229, 234, 244, 248, 252, 262, 262, 270, 273, 286, 306, 313, 328, 330, 335, 341, 355, 367, 376, 384, 393, 401, 401, 410, 418, 484, 487, 490, 491, 510, 521, 533, 542, 547, 570, 588, 602, 606, 636, 640, 654, 680, 682, 711, 718, 722, 732, 740, 744]}, "dispersion_cm-1": {"(ζ, 0, 0)": {"ζ = 0": [0, 0, 0, 67, 68, 74, 86, 92, 113, 116, 122, 126, 129, 131, 145, 146, 157, 159, 162, 165, 173, 193, 195, 195, 196, 204, 209, 216, 222, 234, 235, 244, 252, 256, 261, 262, 282, 285, 291, 308, 316, 321, 334, 336, 343, 348, 368, 373, 375, 376, 404, 410, 416, 421, 477, 482, 484, 502, 506, 527, 532, 538, 559, 562, 580, 609, 613, 617, 626, 657, 670, 710, 715, 725, 732, 733, 733, 755], "ζ = 1/2*": [23, 36, 55, 71, 72, 79, 81, 99, 107, 111, 123, 123, 128, 131, 146, 148, 148, 159, 163, 169, 176, 190, 192, 195, 198, 205, 207, 223, 229, 229, 232, 242, 246, 257, 261, 265, 272, 278, 288, 300, 307, 308, 330, 333, 341, 342, 367, 377, 380, 390, 398, 405, 418, 433, 473, 479, 488, 500, 511, 529, 530, 535, 542, 565, 604, 610, 612, 615, 634, 658, 671, 711, 716, 724, 726, 734, 735, 749], "ζ = 1": [33, 66, 71, 76, 80, 89, 91, 92, 97, 100, 120, 124, 126, 134, 137, 144, 158, 160, 163, 166, 182, 188, 193, 199, 199, 205, 207, 214, 217, 227, 232, 235, 250, 250, 261, 263, 269, 273, 276, 297, 304, 307, 329, 330, 339, 340, 375, 376, 382, 386, 391, 416, 422, 436, 469, 480, 488, 502, 512, 521, 536, 536, 544, 570, 594, 609, 615, 628, 639, 660, 670, 711, 718, 718, 723, 735, 740, 741]}, "(0, ζ, 0)": {"ζ = 0": [0, 0, 0, 67, 68, 74, 86, 93, 113, 117, 122, 125, 129, 130, 131, 146, 151, 157, 162, 171, 173, 185, 193, 195, 196, 199, 204, 216, 223, 225, 244, 246, 256, 261, 262, 267, 282, 283, 285, 306, 308, 321, 334, 336, 336, 348, 368, 373, 376, 390, 392, 410, 416, 425, 481, 484, 494, 496, 506, 527, 532, 535, 538, 559, 590, 609, 613, 617, 625, 670, 670, 684, 713, 715, 732, 733, 746, 755], "ζ = 1/2*": [59, 63, 67, 84, 85, 90, 105, 105, 107, 112, 119, 120, 125, 136, 141, 145, 150, 158, 161, 170, 171, 179, 188, 196, 200, 200, 204, 207, 215, 234, 236, 245, 245, 255, 260, 266, 273, 280, 281, 311, 319, 322, 329, 330, 338, 355, 367, 375, 386, 388, 401, 402, 414, 415, 486, 488, 488, 490, 514, 519, 533, 542, 555, 562, 578, 601, 605, 638, 643, 657, 673, 690, 714, 714, 719, 734, 738, 745], "ζ = 1": [33, 66, 71, 76, 80, 89, 91, 92, 97, 100, 120, 124, 126, 134, 137, 144, 158, 160, 163, 166, 182, 188, 193, 199, 199, 205, 207, 214, 217, 227, 232, 235, 250, 250, 261, 263, 269, 273, 276, 297, 304, 307, 329, 330, 339, 340, 375, 376, 382, 386, 391, 416, 422, 436, 469, 480, 488, 502, 512, 521, 536, 536, 544, 570, 594, 609, 615, 628, 639, 660, 670, 711, 718, 718, 723, 735, 740, 741]}, "(0, 0, ζ)": {"ζ = 0": [0, 0, 0, 67, 68, 74, 86, 92, 113, 116, 122, 126, 129, 130, 131, 146, 155, 157, 162, 165, 173, 186, 193, 195, 195, 204, 207, 216, 222, 235, 244, 252, 255, 256, 262, 270, 282, 285, 305, 308, 313, 316, 321, 334, 336, 348, 368, 375, 376, 392, 410, 416, 416, 421, 477, 484, 487, 502, 506, 506, 527, 538, 551, 559, 580, 609, 613, 617, 630, 657, 670, 705, 715, 732, 733, 733, 755, 756], "ζ = 1/4*": [18, 21, 33, 54, 59, 79, 85, 99, 111, 117, 118, 126, 128, 129, 137, 146, 156, 157, 164, 166, 170, 181, 188, 194, 204, 204, 213, 217, 222, 231, 245, 251, 255, 259, 262, 272, 281, 282, 304, 307, 312, 315, 326, 334, 336, 346, 370, 376, 377, 389, 411, 415, 418, 421, 477, 481, 491, 500, 507, 507, 528, 536, 552, 557, 585, 609, 610, 613, 636, 653, 676, 698, 720, 731, 732, 733, 756, 756], "ζ = 1/2": [35, 35, 42, 42, 62, 62, 96, 96, 113, 113, 122, 122, 128, 128, 143, 143, 157, 157, 166, 166, 172, 172, 189, 189, 207, 207, 215, 215, 227, 227, 248, 248, 256, 256, 269, 269, 280, 280, 304, 304, 313, 313, 331, 331, 342, 342, 374, 374, 382, 382, 413, 413, 420, 420, 478, 478, 496, 496, 508, 508, 532, 532, 554, 554, 597, 597, 611, 611, 645, 645, 686, 686, 727, 727, 733, 733, 757, 757]}}, "density_of_states": {"bin_width_cm-1": 40, "percent_of_modes": [1, 5, 9, 9, 9, 8, 9, 4, 6, 6, 5, 1, 7, 5, 2, 5, 3, 4, 5, 0]}, "mean_frequency_cm-1": 342, "mean_frequency_by_element_cm-1": {"Ni": 215, "Te": 183, "O": 434}, "debye_temperature_of_the_mean_frequency_K": 656, "widest_gap_cm-1": 33, "branch_groups": [{"branches": 54, "range_cm-1": [0, 436], "kinetic_energy_percent": {"O": 47, "Te": 31, "Ni": 22}}, {"branches": 24, "range_cm-1": [469, 762], "kinetic_energy_percent": {"O": 94}}], "zero_point_energy_meV_per_atom": 63.6, "vibrational_free_energy_meV_per_atom": {"50 K": 63, "100 K": 61, "200 K": 51, "298 K": 33, "600 K": -59, "1000 K": -236}, "vibrational_entropy_J_per_K_mol_atoms": {"50 K": 1.7, "100 K": 5.7, "200 K": 14.1, "298 K": 21.2, "600 K": 36.3, "1000 K": 48.4}, "isochoric_heat_capacity_J_per_K_mol_atoms": {"50 K": 3.5, "100 K": 8.7, "200 K": 15.7, "298 K": 19.4, "600 K": 23.2, "1000 K": 24.3}, "isochoric_specific_heat_at_298_K_J_per_g_K": 0.401, "mean_on_site_force_constant_N_per_m": {"Ni": 187, "Te": 424, "O": 211}, "rms_displacement_along_one_axis_at_298_K_Å": {"Ni": 0.079, "Te": 0.079, "O": 0.095}, "rms_displacement_along_one_axis_at_0_K_Å": {"Ni": 0.041, "Te": 0.034, "O": 0.058}, "rms_displacement_by_axis_at_298_K_Å": {"Ni": {"a": 0.082, "b": 0.079, "c": 0.077}, "Te": {"a": 0.08, "b": 0.082, "c": 0.077}, "O": {"a": 0.097, "b": 0.099, "c": 0.089}}}, "measured": ["The measured standard entropy is 22.56 J/(K·mol of atoms), at 298 K, by relaxation calorimetry (Majzlan et al., Geochemistry, 2022).", "A measured entropy includes any share of the spins and of the conduction electrons, and what expansion adds, which a value at a fixed volume leaves out.", "Measured: standard entropy 293.3 J/(mol K) (powder, 298.15 K, relaxation calorimetry).", "Measured: standard entropy 293.3 J/(mol K), or 22.56 J/(K·mol of atoms) (powder, 298.15 K, relaxation calorimetry)."], "ground_state": {"method": "r²SCAN+U", "program": "dft", "energy_above_hull_meV_per_atom": 0, "magnetic_order": "antiferromagnetic"}, "notes_on_the_results": {"notes": ["The zone's boundary is listed only where a wave doubles the cell. The softest mode there has 57% of its kinetic energy on Te, 23% on O and 20% on Ni.", "The forces are those of its calculated antiferromagnetic order at 0 K."]}, "run_times": {"this_property": ["r²SCAN+U single point, 182 runs (spin-polarised): from 38 s (52 atoms, 20 k-points) to 4.3 min (104 atoms, 10 k-points) on 16 vCPUs (AMD EPYC), summing to 5.5 h.", "PBEsol+U single point, 2 runs (52 atoms, spin-polarised): 29 s (12 k-points) and 1.8 min (60 k-points) on 4 vCPUs.", "PBEsol+U relaxation (52 atoms, 12 k-points, spin-polarised, 8 steps): 69 s on 4 vCPUs (AMD EPYC 9R45).", "PBEsol+U single point with band energies, 2 runs (52 atoms, 60 k-points, spin-polarised): 65 s (bands at 39 k-points) and 2.9 min (bands at 62 k-points) on 16 vCPUs.", "PBEsol+U single point with band energies (52 atoms, 60 k-points, bands at 11 k-points, spin-polarised): 4 s on one H100 GPU.", "PBEsol+U DFPT permittivity and Born charges with their ground state (52 atoms, 12 k-points, 144-point k-mesh for the field's response in a reduced basis, spin-polarised): 20 min on one H100 GPU.", "phonopy, phonon spectrum and thermal properties from given force constants (26 atoms): 9 s on 4 vCPUs (AMD EPYC).", "phonopy, phonon density of states from given force constants (26 atoms): 4 s on 4 vCPUs (AMD EPYC).", "phonopy, phonon dispersion from given force constants (26 atoms): 1 s on 4 vCPUs (AMD EPYC).", "Together these used 89 vCPU-hours and 21 min of an H100."]}}